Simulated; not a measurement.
{"title": "HCl breaking the Si–Si back bond of (*GeH)(*Si)₂SiH, on Si₀.₅Ge₀.₅(100)-(2×1), with one H on each dimer atom, at site 6", "sort": "cleavage of a back bond", "process": "chemical etching, by neutral molecules or atoms in a vacuum, with no ions, light or solvent", "equation": "(*GeH)(*Si)₂SiH + HCl(g) → (*GeH)(*Si)SiHCl + *SiH", "notation": "A star marks an atom that is bound to the rest of the solid, a dot a dangling bond, and (g) one molecule or atom in the gas.", "surface": "Si₀.₅Ge₀.₅(100)-(2×1), with one H on each dimer atom.", "molecules": ["HCl, hydrogen chloride"], "series": [{"series": "A molecule breaks one of a surface atom's bonds (the proton's relay: none; the surface: Si₀.₅Ge₀.₅(100)-(2×1), with one H on each dimer atom; the site: 6; the bond: to *Si (a back bond); the atom's end groups: H; the atom's bonds to the solid: 3)", "what_changes": "the etchant", "here": "HCl"}, {"series": "A molecule breaks one of a surface atom's bonds (the etchant: HCl; the proton's relay: none; the surface: Si₀.₅Ge₀.₅(100)-(2×1), with one H on each dimer atom; the site: 6; the atom's end groups: H; the atom's bonds to the solid: 3; the kind of bond: one to the solid)", "what_changes": "the bond", "here": "to *Si (a back bond)"}, {"series": "A molecule breaks one of a surface atom's bonds (the etchant: HCl; the proton's relay: none; the atom's end groups: H; the atom's bonds to the solid: 3; the kind of bond: one to the solid)", "what_changes": "the surface and its site, and where an atom has unlike bonds the one that breaks", "here": "Si₀.₅Ge₀.₅(100)-(2×1), with one H on each dimer atom; site 6; (*GeH)(*Si)₂SiH; bond to *Si (a back bond)"}], "method": {"slab": "The slab was cut from the bulk crystal, with 7 atomic layers and an H-capped back. The lowest 2 layers and their H are held. For this record DFT relaxed all but the 32 held atoms of the slab's 80 (Ge₂₈Si₂₈H₂₄), in a periodic cell of 11.07 by 11.07 Å at 90° (1.22 nm²) that is 25 Å high. The cell's sides and the held atoms' places were set beforehand, with our DFT code, another plane-wave PAW code.", "dft": "Plane-wave PAW DFT in VASP 6.6.1, with a cutoff of 500 eV, a 2×2 mesh of k-points shifted from Γ by 0.5 and 0.5 of a step, Gaussian smearing of 0.01 eV and a dipole correction. Each gas is one molecule in a box, at the same cutoff. The PAW datasets are VASP's Cl_h, Ge_GW, H_GW and Si, whose projectors are applied in real space on slabs. Structures were converged on r²SCAN+rVV10's own forces, to 0.03 eV/Å unless a doubt says otherwise, by our optimiser, in which a learned potential only chooses the next point. A few later relaxations took BFGS steps instead. Each energy is then a single point from a fresh start, with its total moment held at a whole number. Where a closed shell on a slab had orbitals that polarise easily, or a narrow gap, a start with opposed moments was tried too, and a triplet if that won, if the gap was narrow or, in r²SCAN+rVV10, if one atom had filled and empty levels close together. A molecule with a small gap was tried at other total moments. Other methods began from r²SCAN+rVV10's moments, and on a slab kept an open shell's total. The lowest state is given, and that search can miss a lower one. The values in HSE06-D3(BJ), rev-vdW-DF2 and RPBE are such single points on r²SCAN+rVV10's structures, and not those methods' own minima or saddles. RPBE has no dispersion term, so can put a state that dispersion binds, as it does a large adsorbed molecule, far too high. Short launches in RPBE start each run, seed its spins, and print the charges of r²SCAN+rVV10's orbitals, which they then hold still. Their energies and forces, of which VASP can warn, aren't used. HSE06's exact exchange is on VASP's coarser grid (PRECFOCK = Fast), which by an estimate puts about 1% of such cases off by 0.02 to 0.05 eV, or over 10% of a small value.", "search": "Paths were searched with the potential PET-MAD (PET-MAD-S 1.6, learned from r²SCAN without spin), with D3(BJ) added. From 2 choices of reacting atoms it relaxed 98 poses with the bonds half made, tried to climb from 4 of them to saddles, and drove the bonds from 10 other starts, and found 4 paths, repeats included. 2 of the lowest paths were then tried in DFT. Each saddle has a negative curvature in DFT, and was followed down on both sides. A lower path, or another reaction altogether, may exist. Any barrier between the gas and the path's start wasn't searched for in DFT. Beside those counts, a second search from 24 new starts, with another learned potential, offered DFT one further path. The lowest product was also sought by a second search, from new starts. ", "clusters": "A value “on a cluster” is the slab's in HSE06-D3(BJ), plus the named method's less HSE06-D3(BJ)'s on H17ClGe5Si4, which is cut from each structure around the reacting atoms, with H on its 12 cut bonds. A gas is its own cluster. Those runs are PySCF's, all-electron and scalar-relativistic (X2C), with density fitting and no counterpoise correction. The functionals are in x2c-TZVPPall with added diffuse functions, and the VV10 and rVV10 terms are evaluated on densities that were converged without them. Whatever the cluster leaves out, such as most of a molecule's binding by dispersion, stays the hybrid's. As a test of the cut, the change from r²SCAN+rVV10 to HSE06-D3(BJ) in the barrier differs by 0.00 eV between cluster and slab, or 0% of that value. In six steps of deposition, ωB97M-V's values on a cluster lay a mean 0.07 eV (6%) from its values on the whole slab in our DFT code, mostly binding more, and 0.19 eV (25%) for one adsorption.", "zero_point_terms": "They are harmonic, from the vibrations of 12 atoms at and around the reacting bonds, with all the others held. DFT's are from central differences of 0.03 Å, which soften the turning of an X–H, so that a free H₂'s or HF's reads up to about 200i cm⁻¹. "}, "known_errors": ["Where 17 saddles from the same search were set against experiments, mostly for small molecules on silicon and metals, r²SCAN+rVV10's energy from the gas was off by 0.38 eV on average (70% of their mean size), and too low in 16. Against seven measured activation energies of eliminations from silanes, halodisilanes and germanes in the gas, r²SCAN+rVV10 with zero-point terms was off by 0.18 eV on average (8%), and missed our mark on the changes between like reactions (0.28 eV off, or about 100% of their mean size). On those molecules ωB97M-V (7%) and CCSD(T) (5%) met our marks. The highest step of one atom's removal didn't predict the measured activation energies of eight whole etches of Si and SiO₂, and missed our mark. Three of those, all by halogens or their atoms, had a stage for which no path to a stable product was found, and the other five were off by 0.8 eV on average (about 80%). These checks, and any counts of repeated searches, are from calculations in our DFT code, another code. The quickest 26 of 28 steps that were searched afresh in both codes had the same sort of outcome, though in one a search found only a part of the path. Their r²SCAN+rVV10 barriers and other energies differed by a mean 0.018 eV (under 2%), and by at most 0.05 eV but for two reaction energies (0.13 and 0.28 eV), whose searches probably found different products. The other 2 weren't compared.", "In a random 44 steps with a whole barrier, a harder search from another seed moved that by a mean 0.04 eV (3%), and lowered no highest saddle by over 0.05 eV, but in two it found only a barrier 0.3 or 0.5 eV (5 or 48%) higher. Of eight with a partial or stray path, it lowered one by 1.05 eV (75% of those barriers' mean). Of 11 with no barrier, it gave a saddle in one. ", "Energies are electronic ones, extrapolated to no smearing, with no zero-point, thermal or entropy terms and no spin–orbit coupling. They hold for this slab and coverage, and the slab's size wasn't varied for this case."], "doubts": ["The alloy is one random arrangement, with each layer half Ge and every dimer Si–Ge, whereas Ge gathers at a real face."], "reacting_bonds": {"mechanism_searched": "The reacting Si atom gains Cl, and the Si atom from which it parts gains H.", "site_and_mechanism": "directly", "bonds_to_form": ["Si55–Cl81", "Si47–H82"], "bonds_to_break": ["Cl81–H82", "Si55–Si47"]}, "outcome": "One saddle was found on the path. On the way other bonds change, and later change back (in intermediate 1, Si47–Cl81 and Si55–H82 formed). ", "values": [{"quantity": "barrier", "definition": "The energy of the saddle less that of the path's start.", "eV": {"r²SCAN+rVV10": 1.23, "HSE06-D3(BJ)": 1.34, "rev-vdW-DF2": 1.1, "RPBE": 1.39, "ωB97M-V on a cluster": 1.36}, "agreement": "The slab's 3 methods with dispersion span 0.24 eV, or 20% of r²SCAN+rVV10's value.", "zero_point_term_to_add_eV": {"r²SCAN+rVV10": -0.04}}, {"quantity": "saddle's energy from the gas", "definition": "The energy of the saddle less that of the reactants apart. It's negative where the saddle lies below the gas's level.", "eV": {"r²SCAN+rVV10": 1.04, "HSE06-D3(BJ)": 1.1, "rev-vdW-DF2": 0.91, "RPBE": 1.55, "ωB97M-V on a cluster": 1.16}, "agreement": "The slab's 3 methods with dispersion agree on the sign, and span 0.19 eV, or 18% of r²SCAN+rVV10's value. RPBE, without dispersion, has the same sign as r²SCAN+rVV10.", "zero_point_term_to_add_eV": {"r²SCAN+rVV10": -0.01}}, {"quantity": "reverse barrier", "definition": "The energy of the saddle less that of the path's end.", "eV": {"r²SCAN+rVV10": 1.17, "HSE06-D3(BJ)": 1.21, "rev-vdW-DF2": 0.98, "RPBE": 1.18, "ωB97M-V on a cluster": 1.37}, "agreement": "The slab's 3 methods with dispersion span 0.23 eV, or 20% of r²SCAN+rVV10's value.", "zero_point_term_to_add_eV": {"r²SCAN+rVV10": -0.08}}, {"quantity": "largest rise", "definition": "Each method's own largest rise from one state to a later one, between the reactants and the products, among the states that it calculated. In r²SCAN+rVV10 it's from the path's start to the saddle.", "eV": {"r²SCAN+rVV10": 1.23, "HSE06-D3(BJ)": 1.34, "rev-vdW-DF2": 1.1, "RPBE": 1.55, "ωB97M-V on a cluster": 1.36}, "agreement": "The slab's 3 methods with dispersion span 0.24 eV, or 20% of r²SCAN+rVV10's value.", "zero_point_term_to_add_eV": {"r²SCAN+rVV10": -0.04}}, {"quantity": "adsorption energy", "definition": "The energy of the path's start less that of the reactants apart. It's negative where the gas binds, before it reacts. Only places near the reacting sites were searched.", "eV": {"r²SCAN+rVV10": -0.19, "HSE06-D3(BJ)": -0.24, "rev-vdW-DF2": -0.19, "RPBE": 0.15, "ωB97M-V on a cluster": -0.2}, "agreement": "The slab's 3 methods with dispersion agree on the sign, and span 0.05 eV, or 26% of r²SCAN+rVV10's value. RPBE, without dispersion, has the opposite sign to r²SCAN+rVV10.", "zero_point_term_to_add_eV": {"r²SCAN+rVV10": 0.03}}, {"quantity": "reaction energy", "definition": "The energy of the path's end less that of the reactants apart. It's negative where the step releases energy. The product is the minimum in which this path ends, and may not be the lowest.", "eV": {"r²SCAN+rVV10": -0.14, "HSE06-D3(BJ)": -0.11, "rev-vdW-DF2": -0.07, "RPBE": 0.37, "ωB97M-V on a cluster": -0.2}, "agreement": "The slab's 3 methods with dispersion agree on the sign, and span 0.07 eV, or 50% of r²SCAN+rVV10's value. RPBE, without dispersion, has the opposite sign to r²SCAN+rVV10.", "zero_point_term_to_add_eV": {"r²SCAN+rVV10": 0.07}}, {"quantity": "reaction energy to the lowest product found", "definition": "The same equation's energy, to the lowest product found, which was built from another form of it by exchanging the places of unlike groups on one or two atoms, and relaxed by DFT. No path to that product is given. This case's series take this value. Its route or site: directly. In it Si48 is bonded to H82, Si35, Si40 and Ge56; Si55 is bonded to H79, Cl81, Si47 and Ge54; Cl81 is bonded to Si55; H82 is bonded to Si48.", "eV": {"r²SCAN+rVV10": -0.39, "HSE06-D3(BJ)": -0.34, "rev-vdW-DF2": -0.38, "RPBE": 0.06}, "agreement": "The slab's 3 methods with dispersion agree on the sign, and span 0.05 eV, or 13% of r²SCAN+rVV10's value. RPBE, without dispersion, has the opposite sign to r²SCAN+rVV10."}], "rate_constants": {"about": "log₁₀ of rates in s⁻¹ over one saddle at one site, by harmonic transition-state theory. Each takes its method's energies, and r²SCAN+rVV10's quantum vibrations of the atoms that the zero-point terms cover, with those under 50 cm⁻¹ raised to that. The spread is that of the methods with dispersion. It isn't the whole error, since tunnelling, other paths, anharmonic motion and the other atoms' entropy are left out. None is given where a barrier is too low for the theory, or from a molecule that the method binds by under 3kT. They haven't been checked against measurements, and aren't rates of growth or etching.", "tables": [{"of": "From the gas over the saddle. It's for a free site and an ideal gas at 1 Torr, and holds while adsorbed molecules mostly desorb again. None is given where they would mostly fill the site.", "rates": [{"celsius": 25, "log10_per_second": {"r²SCAN+rVV10": -14.3, "HSE06-D3(BJ)": -15.4, "rev-vdW-DF2": -12.2, "RPBE": -23.0, "ωB97M-V on a cluster": -16.4}, "spread_in_decades": 4.2}, {"celsius": 250, "log10_per_second": {"r²SCAN+rVV10": -6.8, "HSE06-D3(BJ)": -7.4, "rev-vdW-DF2": -5.6, "RPBE": -11.8, "ωB97M-V on a cluster": -8.0}, "spread_in_decades": 2.4}, {"celsius": 600, "log10_per_second": {"r²SCAN+rVV10": -2.7, "HSE06-D3(BJ)": -3.1, "rev-vdW-DF2": -2.0, "RPBE": -5.7, "ωB97M-V on a cluster": -3.5}, "spread_in_decades": 1.5}]}, {"of": "From the path's start over the saddle. The molecule can desorb instead, so this doesn't rank gases by how readily they react.", "rates": [{"celsius": 25, "log10_per_second": {"r²SCAN+rVV10": -8.1, "HSE06-D3(BJ)": -10.0, "rev-vdW-DF2": -6.0, "RPBE": null, "ωB97M-V on a cluster": -10.4}, "spread_in_decades": 4.4}, {"celsius": 250, "log10_per_second": {"r²SCAN+rVV10": 0.5, "HSE06-D3(BJ)": -0.6, "rev-vdW-DF2": 1.6, "RPBE": null, "ωB97M-V on a cluster": -0.9}, "spread_in_decades": 2.5}]}, {"of": "Backwards from the path's end over the saddle.", "rates": [{"celsius": 25, "log10_per_second": {"r²SCAN+rVV10": -5.8, "HSE06-D3(BJ)": -6.4, "rev-vdW-DF2": -2.5, "RPBE": -6.0, "ωB97M-V on a cluster": -9.1}, "spread_in_decades": 6.6}, {"celsius": 250, "log10_per_second": {"r²SCAN+rVV10": 2.4, "HSE06-D3(BJ)": 2.1, "rev-vdW-DF2": 4.2, "RPBE": 2.3, "ωB97M-V on a cluster": 0.5}, "spread_in_decades": 3.7}, {"celsius": 600, "log10_per_second": {"r²SCAN+rVV10": 6.8, "HSE06-D3(BJ)": 6.6, "rev-vdW-DF2": 7.9, "RPBE": 6.7, "ωB97M-V on a cluster": 5.6}, "spread_in_decades": 2.3}]}]}, "notes": ["Where two minima follow each other on the path, the saddle between them wasn't located. They can differ in conformation or in bonding.", "No saddle was located between intermediate 1 and the path's end. But a chain of 22 DFT points joins them, in steps of at most 0.45 Å for an atom and 0.15 Å for a bond, and in r²SCAN+rVV10 its top lies at +0.83 eV, against +1.04 eV for the saddle."], "states": {"about": "All of these are r²SCAN+rVV10's, unless a key names another method. An atom's number is its place in the cell, and a bonded neighbour is any atom within about 1.3 times the sum of the covalent radii, which at a saddle can be a mere contact. Energies count from the surface before the step, with any arriving gas far away. An imaginary wavenumber is from DFT's curvature along a direction that the optimiser's model gave, so its size is roughly a lower limit. Stiff vibrations are the harmonic ones above 1300 cm⁻¹, of the atoms around the reacting bonds alone. A slab's gap and edges are those of the whole thin slab at its k-points, surface states and underside included, so they aren't the material's own. Those points omit Γ, so they can overstate even the slab's gap, and serve only to compare states. Where a molecule has no bound empty level, its LUMO is a state of its box. The dipole is the whole cell's, and is positive where its positive end is on top. Bader's charges are left out where their basins were doubtful, and on a slab with covalent bonds between like atoms, where their signs can mislead. Hirshfeld's are on another scale, and are usually several times smaller. ", "in_order": [{"state": "the surface before the step", "is": "a minimum", "lengths_Å": {"Si55–Si47": 2.35}, "stiff_vibrations_per_cm": [2082, 2085, 2155], "bonded_neighbours_Å": {"Si47": "Si55 2.35, Ge38 2.38, Ge50 2.40, Ge39 2.41", "Si55": "H79 1.49, Si47 2.35, Si48 2.36, Ge54 2.46"}, "hirshfeld_charges_e": {"Si47": 0.0, "Si55": 0.07}, "gap_eV": {"r²SCAN+rVV10": 1.68, "HSE06-D3(BJ)": 2.07}, "band_edges_from_the_vacuum_eV": {"r²SCAN+rVV10": {"highest_filled": -5.06, "lowest_empty": -3.38}, "HSE06-D3(BJ)": {"highest_filled": -5.27, "lowest_empty": -3.2}}, "dipole_e_Å": 0.01}, {"state": "the arriving gas", "is": "a molecule of HCl", "lengths_Å": {"Cl81–H82": 1.28}, "stiff_vibrations_per_cm": [2979], "bonded_neighbours_Å": {"Cl81": "H82 1.28", "H82": "Cl81 1.28"}, "hirshfeld_charges_e": {"Cl81": -0.11, "H82": 0.11}, "homo_lumo_gap_eV": {"r²SCAN+rVV10": 7.79, "HSE06-D3(BJ)": 8.3}}, {"state": "the path's start", "is": "a minimum", "energy_eV": -0.19, "lengths_Å": {"Si55–Cl81": 4.03, "Si47–H82": 3.43, "Cl81–H82": 1.29, "Si55–Si47": 2.35}, "stiff_vibrations_per_cm": [2077, 2086, 2110, 2782], "bonded_neighbours_Å": {"Si47": "Si55 2.35, Ge38 2.39, Ge50 2.40, Ge39 2.41", "Si55": "H79 1.50, Si47 2.35, Si48 2.36, Ge54 2.45", "Cl81": "H82 1.29", "H82": "Cl81 1.29"}, "hirshfeld_charges_e": {"Si47": 0.0, "Si55": 0.07, "Cl81": -0.06, "H82": 0.08}, "gap_eV": {"r²SCAN+rVV10": 1.67, "HSE06-D3(BJ)": 2.06}, "dipole_e_Å": -0.06}, {"state": "the saddle", "is": "a saddle", "energy_eV": 1.04, "lengths_Å": {"Si55–Cl81": 3.54, "Si47–H82": 1.65, "Cl81–H82": 2.08, "Si55–Si47": 2.76}, "angles_deg": {"H82–Cl81–Si55": 17, "Si47–Si55–Cl81": 55, "Cl81–H82–Si47": 106, "Si55–Si47–H82": 34}, "imaginary_wavenumber_per_cm": 256, "stiff_vibrations_per_cm": [1622, 2089, 2144, 2181], "bonded_neighbours_Å": {"Si47": "H82 1.65, Ge50 2.39, Ge39 2.41, Ge38 2.41, Si55 2.76", "Si55": "H79 1.49, H82 1.67, Si48 2.34, Si47 2.76, Ge54 2.44", "Cl81": "none", "H82": "Si47 1.65, Si55 1.67"}, "hirshfeld_charges_e": {"Si47": 0.1, "Si55": 0.16, "Cl81": -0.28, "H82": -0.04}, "gap_eV": {"r²SCAN+rVV10": 1.63, "HSE06-D3(BJ)": 2.0}, "dipole_e_Å": -0.28}, {"state": "intermediate 1", "is": "a minimum", "energy_eV": 0.56, "lengths_Å": {"Si55–Cl81": 3.14, "Si47–H82": 1.87, "Cl81–H82": 2.53, "Si55–Si47": 3.16}, "other_bonds_since_the_reactants": "Si47–Cl81 and Si55–H82 formed"}, {"state": "the path's end", "is": "a minimum", "energy_eV": -0.14, "lengths_Å": {"Si55–Cl81": 2.08, "Si47–H82": 1.48, "Cl81–H82": 2.59, "Si55–Si47": 3.64}, "stiff_vibrations_per_cm": [2073, 2105, 2139, 2191], "bonded_neighbours_Å": {"Si47": "H82 1.48, Ge38 2.36, Ge39 2.37, Ge50 2.38", "Si55": "H79 1.49, Cl81 2.08, Si48 2.41, Ge54 2.43", "Cl81": "Si55 2.08", "H82": "Si47 1.48"}, "hirshfeld_charges_e": {"Si47": 0.05, "Si55": 0.17, "Cl81": -0.1, "H82": -0.1}, "gap_eV": {"r²SCAN+rVV10": 1.77, "HSE06-D3(BJ)": 2.17}, "dipole_e_Å": -0.13}]}, "structures": {"about": "Positions in Å of the reacting groups and the atoms that hold them, with the vacuum along +z. The minima and saddles are r²SCAN+rVV10's. The slab is periodic in its plane, so two bonded atoms may be printed a cell apart.", "the path's start": "Ge38 11.05 8.33 12.37; Ge39 8.34 11.06 12.66; Si47 9.77 9.60 13.94; Si48 12.53 12.36 13.82; Ge50 8.80 7.76 15.14; Ge54 13.34 8.86 15.13; Si55 11.59 10.58 15.06; H79 11.27 11.00 16.46; Cl81 8.31 11.09 17.34; H82 9.56 11.06 17.04", "the saddle": "Ge38 11.07 8.37 12.42; Ge39 8.30 11.09 12.65; Si47 9.61 9.54 13.95; Si48 12.55 12.37 13.78; Ge50 8.77 7.68 15.20; Ge54 13.40 8.79 15.11; Si55 11.82 10.64 15.19; H79 11.63 11.07 16.60; Cl81 8.46 11.09 16.22; H82 10.16 10.48 15.19", "the path's end": "Ge38 11.06 8.33 12.35; Ge39 8.27 11.06 12.56; Si47 9.64 9.57 13.78; Si48 12.59 12.36 13.98; Ge50 8.78 7.80 15.13; Ge54 13.50 8.75 15.22; Si55 12.39 10.82 15.82; H79 13.41 11.33 16.78; Cl81 10.73 10.76 17.08; H82 10.56 10.48 14.51"}, "run_times": ["search for the step's paths with the learned potential PET-MAD and D3(BJ) (82 atoms): 1,069 s on 16 vCPUs (AMD EPYC).", "starts for a second search with the learned potential PET-MAD and D3(BJ) (82 atoms): 195 s on 8 vCPUs (AMD EPYC).", "searches for saddles and their ends with a learned potential, and not DFT (82 atoms): 34 s on one shared H100.", "single points on a second search's paths with the learned potential PET-MAD and D3(BJ) (82 atoms): 22 s on 4 vCPUs (AMD EPYC).", "search for the lowest product with the learned potential PET-MAD and D3(BJ) (82 atoms): 136 s on 16 vCPUs (Intel Xeon).", "first guesses at the step's saddles with the learned potential PET-MAD and D3(BJ) (82 atoms): 249 s on 16 vCPUs (AMD EPYC).", "relaxations with a learned potential, and not DFT (82 atoms): 19 s on one shared H100.", "checks of the proposed structures with the learned potential PET-MAD and D3(BJ) (82 atoms): 23 s on 8 vCPUs (AMD EPYC).", "single points of a molecule or a capped cluster in HSE06-D3(BJ), ωB97M-V, r²SCAN+rVV10, in a triple-zeta basis, in PySCF, 4 runs (25 to 27 atoms): 316 to 503 s each on 16 vCPUs (AMD EPYC, Intel Xeon).", "single points of a molecule or a capped cluster in HSE06-D3(BJ), ωB97M-V, r²SCAN+rVV10, in a triple-zeta basis, in PySCF (2 atoms): 6 s on 8 vCPUs (AMD EPYC)."]}